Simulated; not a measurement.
{"formula": "Y2Pd4AuGe3", "space_group": "P-4m2", "property": "Bader charges", "method": {"name": "r²SCAN, with Bader's analysis of the density", "program": "our DFT code", "known_error": "In our tests on over 100 crystals, our DFT code's and VASP's mean charges of an element differed by 0.01 e in the median, and by about 0.3 e at most, in perchlorates, where our DFT code's match a calculation with all the electrons."}, "notes": ["Sites are numbered by element in the order of the structure's list, and are given only where an element's atoms differ by 0.05 e or more.", "A Bader charge is not an oxidation state: in a salt it's usually smaller, and in an alloy it also counts how the atoms share the space.", "Our own script averages the atoms' charges, and gives any maximum of the density on a bond between two like atoms of a non-metal or metalloid to those atoms.", "Electrons between the atoms, as in an electride, count as an atom's unless the density has a maximum there.", "The values leave out spin–orbit coupling."], "structure": {"cell": {"a": 4.077, "c": 11.171}, "sites": [["Y", "2g", 0, 0.5, 0.2492], ["Pd", "1a", 0, 0, 0], ["Pd", "1b", 0.5, 0.5, 0], ["Pd", "2g", 0, 0.5, 0.6572], ["Au", "1c", 0.5, 0.5, 0.5], ["Ge", "1d", 0, 0, 0.5], ["Ge", "2g", 0, 0.5, 0.8705]], "relaxed_in": "r²SCAN", "starting_structure": "a calculated one from the Alexandria database"}, "values": {"mean_charges_e": {"Y": 1.82, "Pd": -0.72, "Au": -0.63, "Ge": -0.04}, "charges_of_unlike_sites_e": {"Pd1": -0.57, "Pd2": -0.57, "Pd3": -0.87, "Ge1": 0.06, "Ge2": -0.09}, "mean_basin_volumes_Å3": {"Y": 15.8, "Pd": 19.9, "Au": 21.9, "Ge": 17.5}}, "ground_state": {"method": "r²SCAN", "program": "our DFT code", "energy_above_hull_meV_per_atom": 92, "magnetic_order": "none"}, "run_times": {"this_property": ["Our DFT code, r²SCAN single point with Bader charges (10 atoms, 432 k-points): 52 s on 4 vCPUs (Intel Xeon)."]}}